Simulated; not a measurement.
{"formula": "Fe3Ir4", "space_group": "I4/mmm", "property": "Mössbauer parameters", "of": {"nucleus": "193Ir"}, "method": {"name": "r²SCAN", "program": "dft", "known_error": "These runs use the DFT code's usual PAW data, as the ground state did."}, "notes": ["The hyperfine field rests on the calculated magnetic order, leaves out its orbital and dipolar parts, which can be as large, and isn't given as a value. It has hardly been tested at this nucleus, and may be several times off.", "Spin–orbit coupling is left out, which can move the gradients at and beside Ir. In our tests it moved some heavy elements' by next to nothing, and Bi's in Bi₂Se₃ by over half.", "The gradients are those of the magnetic state, whose order, uneven filling of the orbitals or slight distortion can give a site a gradient or an asymmetry that the structure's symmetry forbids.", "The remaining notes are on the crystal's structure and ground state.", "r²SCAN puts the magnetic metals Cr, Fe and Co too low in energy beside many of their compounds, so one that has been made can seem unstable, most of all where that element is among its competing phases.", "r²SCAN can give a metal moments that are too large, or that the real one lacks, and can choose the wrong order."], "caution": "The crystal's structure or ground state is in some doubt; see the notes after the results.", "structure": {"cell": {"a": 2.771, "c": 24.396}, "sites": [["Fe", "2a", 0, 0, 0], ["Fe", "4e", 0, 0, 0.2813], ["Ir", "4e", 0, 0, 0.1507], ["Ir", "4e", 0, 0, 0.4283]], "relaxed_in": "r²SCAN", "starting_structure": "a calculated one from the Alexandria database"}, "values": {"sites": {"Ir1": {"isomer_shift_mm_per_s": 0.25, "quadrupole_splitting_mm_per_s": 0.87, "Vzz_1e21_V_per_m2": 5.64, "asymmetry": 0, "Vzz_axis": "along c", "contact_hyperfine_field_T": null}, "Ir2": {"isomer_shift_mm_per_s": 0.1, "quadrupole_splitting_mm_per_s": 0.26, "Vzz_1e21_V_per_m2": 1.69, "asymmetry": 0, "Vzz_axis": "along c", "contact_hyperfine_field_T": null}}, "mean_isomer_shift_mm_per_s": 0.17}, "ground_state": {"method": "r²SCAN", "program": "dft", "energy_above_hull_meV_per_atom": 140, "magnetic_order": "ferrimagnetic", "kind_of_order_is_decided_in_this_method": false}, "notes_on_the_results": {"notes": ["The parameters are for atoms at rest. Velocities are for the γ ray of 73 keV. The splitting has the sign of eQVzz, for the ground level's tabulated quadrupole moment Q of +751 mb (Stone, IAEA, INDC(NDS)-0833, 2021). A site's number counts its element's sites in the structure's order.", "At Ir1 the calculation gives a contact hyperfine field of −60.7 T, counted as positive along the crystal's net spin moment.", "At Ir2 the calculation gives a contact hyperfine field of +71.6 T, counted as positive along the crystal's net spin moment.", "By Löwdin's projections in the DFT code, Ir1's d orbitals hold 7.98 electrons, and dxy + dx²−y² − (dxz + dyz)/2 − dz² is +0.01, with z along the axis of Vzz; Ir2's d orbitals hold 8.00 electrons, and dxy + dx²−y² − (dxz + dyz)/2 − dz² is −0.09, with z along the axis of Vzz. These counts move charge from anions to cations, so they compare only between sites with like neighbours, and to about 0.03 electron. A positive imbalance makes Vzz more positive, but uneven p orbitals, which aren't counted, often outweigh it.", "The isomer shift is against Ir metal, from the density at the nucleus by a straight line that is fitted to the measured shifts of 7 sites. So few sites make the known error itself unsure, and five of them are complex ions, which we calculated in salts of our own choice.", "The remaining notes are on the crystal's structure and ground state.", "The magnetic order is undecided, since the lowest states are too close to rank with confidence."]}, "run_times": {"this_property": ["r²SCAN single point with electric field gradients (7 atoms, 4,608 k-points, spin-polarised): 77 s on 16 vCPUs (Intel Xeon).", "r²SCAN single point with electric field gradients on a coarser k-mesh as a check (7 atoms, 2,048 k-points, spin-polarised): 1.9 min on 4 vCPUs (Intel Xeon).", "r²SCAN single point (7 atoms, 1,600 k-points, spin-polarised): 31 s on 16 vCPUs (AMD EPYC).", "Together these used 36 vCPU-minutes."]}}